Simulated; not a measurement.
{"formula": "FeTe2O5Br", "space_group": "P2_1/c", "property": "relaxed structure and formation energy", "method": {"name": "r²SCAN+U+rVV10 (U = 2.5 eV on Fe)", "program": "our DFT code", "known_error": "On oxides and halides with a U in our tests, it missed measured formation enthalpies by 0.03 eV per atom and volumes by 2% on average. Its competing phases and elements may have used any of our builds. Put on one zero, their energies agreed within 0.13 meV per atom in nine of ten, but about one magnetic run in fifty ended in another state."}, "notes": ["A learned potential took the relaxation's first steps, and DFT finished it. No distortion of lower symmetry was looked for, except any that an order of spins or orbitals brings, so the crystal may be unstable against one.", "The values with spin–orbit coupling rest on a further run, with no atom moved and the spins started along c. All the others leave it out. In our tests on six compounds, our DFT code and VASP differed by 0.01 eV per atom on average in the coupling's effect on the formation energy.", "The hull is built from a list of measured and predicted phases of these elements, in the same method. Most of those were relaxed by a learned potential and then loosely by DFT, which in a few left the potential's cell as it was.", "The energies of the metals with a U, and of O₂, F₂ and Cl₂, each have a shift that is fitted to measured formation enthalpies.", "A label such as Fe1 counts that element's sites, in the structure's order.", "Our list of phases has no other structure of this formula, so none was compared.", "Its gap is called direct or indirect in the zone of the magnetic cell, which is twice as large as the crystal's primitive cell and folds its bands.", "In our tests on oxides, the gap in r²SCAN with a U missed measured ones by 0.5 eV on average, and was about as often too wide as too narrow.", "r²SCAN+U+rVV10 can choose the wrong magnetic order, or give one to a crystal that really has none."], "values": {"formation_energy_eV_per_atom": -1.216, "energy_above_hull_meV_per_atom": 2, "band_gap_eV": 2.14, "gap_is_direct": true, "least_direct_gap_eV": 2.14, "density_g_per_cm3": 5.24, "volume_Å3_per_atom": 16.57, "magnetic_order": "antiferromagnetic", "kind_of_order_is_decided_in_this_method": true, "net_moment_μB_per_formula_unit": 0.0, "formation_energy_with_spin_orbit_eV_per_atom": -1.203, "band_gap_with_spin_orbit_eV": 2.07, "dimensions_of_bonding": 3, "is_polar": false, "nearest_neighbours_Å": {"Te–O": 1.86, "Fe–O": 1.91, "Te–Br": 2.56}, "neighbours": {"Fe1": "6 O at 1.92 to 2.10 Å [FeO₆ octahedron, angles 78 to 110°]", "Fe2": "6 O (5 at 1.91 to 2.03 and 1 at 2.40 Å) [FeO₆ octahedron, uneven bonds, angles 74 to 105°]", "Te1": "3 O (1 at 1.86, 1 at 1.88 and 1 at 1.96 Å) [TeO₃ trigonal pyramid]", "Te2": "4 O (3 at 1.91 to 1.95 and 1 at 2.43 Å) [TeO₃ trigonal pyramid]", "Te3": "3 O (1 at 1.88, 1 at 1.90 and 1 at 1.96 Å) and 1 Br at 3.11 Å [TeO₃ trigonal pyramid]", "Te4": "2 O at 1.86 and 1.89 Å (95° apart) and 3 Br (1 at 2.56, 1 at 3.19 and 1 at 3.31 Å) [TeO₂Br trigonal pyramid]", "Br1": "3 Te (1 at 3.11, 1 at 3.19 and 1 at 3.31 Å)", "Br2": "1 Te at 2.56 Å", "O1, O6, O7 and O9": "1 Te at 1.86 to 1.90 Å and 1 Fe at 1.91 to 2.02 Å (Te–O–Fe 124 to 135°)", "O2": "1 Te at 1.96 Å and 3 Fe (1 at 2.03, 1 at 2.10 and 1 at 2.40 Å)", "O3 and O5": "1 Te at 1.91 to 1.93 Å and 2 Fe at 1.98 to 2.08 Å", "O4": "2 Te at 1.88 and 2.43 Å and 1 Fe at 1.94 Å", "O8": "2 Te at 1.95 and 1.96 Å (127° apart)", "O10": "1 Te at 1.86 Å"}, "shortest_distances_of_other_pairs_Å": {"Fe–Fe": 3.16}, "lowest_mixture_of_other_formulas": [{"formula": "Te6O11Br2", "space_group": "Cmcm", "share_of_atoms": 0.672, "formation_energy_eV_per_atom": -1.074, "structure_is_from": "the Materials Project"}, {"formula": "Fe2O3", "space_group": "R-3c", "share_of_atoms": 0.278, "formation_energy_eV_per_atom": -1.715, "structure_is_from": "the Materials Project"}, {"formula": "TeBr4", "space_group": "C2/c", "share_of_atoms": 0.051, "formation_energy_eV_per_atom": -0.4, "structure_is_from": "the Materials Project"}], "energy_above_that_mixture_meV_per_atom": 2}, "measured": ["Measured at 291 K: a = 13.396 Å, b = 6.597 Å, c = 14.290 Å and β = 108.12° (Becker et al., Journal of the American Chemical Society, 2006; COD 4101394). The relaxed volume is 0.6% smaller. In the measured cell, the relaxed fractional coordinates put every atom within 0.05 Å of its measured place.", "The measured magnetic order is antiferromagnetic, amplitude-modulated and incommensurate along the 6.6 Å axis, at low temperature (quoted by Miller et al., arXiv:1301.5881, 2013).", "The measured Néel temperature is 11 K (quoted by Pregelj et al., arXiv:1302.5278, 2013).", "A real order can be non-collinear, or repeat over a longer distance than any of the few arrangements that are calculated.", "Measured: volume 16.67 Å³/atom (291 K, diffraction)."], "structure": {"cell": {"a": 13.394, "b": 6.596, "c": 14.221, "beta": 108.27}, "sites": [["Fe", "4e", 0.0631, 0.206, 0.1444], ["Fe", "4e", 0.1172, 0.002, 0.4751], ["Te", "4e", 0.109, 0.6909, 0.215], ["Te", "4e", 0.1972, 0.5176, 0.5207], ["Te", "4e", 0.2824, 0.2112, 0.3603], ["Te", "4e", 0.3618, 0.0341, 0.6411], ["Br", "4e", 0.3843, 0.6431, 0.7782], ["Br", "4e", 0.4328, 0.7192, 0.0414], ["O", "4e", 0.0139, 0.2483, 0.2559], ["O", "4e", 0.0375, 0.5126, 0.104], ["O", "4e", 0.0892, 0.7021, 0.4473], ["O", "4e", 0.0985, 0.5773, 0.6355], ["O", "4e", 0.1106, 0.2134, 0.0182], ["O", "4e", 0.188, 0.0155, 0.3775], ["O", "4e", 0.2126, 0.2292, 0.7249], ["O", "4e", 0.2107, 0.0522, 0.8922], ["O", "4e", 0.228, 0.5896, 0.0928], ["O", "4e", 0.3335, 0.2372, 0.546]], "relaxed_in": "r²SCAN+U+rVV10 (U = 2.5 eV on Fe)", "before_relaxation": {"source": "a measured one from the Crystallography Open Database", "space_group": "P2_1/c", "cell": {"a": 13.396, "b": 6.597, "c": 14.29, "beta": 108.12}, "sites": [["Fe", "4e", 0.0621, 0.2052, 0.1437], ["Fe", "4e", 0.1178, 0.0015, 0.4757], ["Te", "4e", 0.1083, 0.6904, 0.2137], ["Te", "4e", 0.197, 0.5167, 0.5191], ["Te", "4e", 0.2802, 0.2119, 0.3582], ["Te", "4e", 0.3624, 0.0342, 0.6384], ["Br", "4e", 0.3824, 0.6451, 0.7782], ["Br", "4e", 0.4348, 0.7174, 0.0434], ["O", "4e", 0.0119, 0.2437, 0.2538], ["O", "4e", 0.037, 0.5127, 0.1031], ["O", "4e", 0.089, 0.7015, 0.4479], ["O", "4e", 0.0973, 0.5774, 0.6362], ["O", "4e", 0.111, 0.2134, 0.0186], ["O", "4e", 0.1872, 0.0172, 0.3778], ["O", "4e", 0.2097, 0.2294, 0.7245], ["O", "4e", 0.2108, 0.0527, 0.8921], ["O", "4e", 0.2281, 0.5882, 0.0908], ["O", "4e", 0.3348, 0.2381, 0.545]]}}, "notes_on_the_results": {"notes": ["Its formula gives only the ratio of its atoms. Judged by their distances, some form TeO3, Te2O5 and TeBrO2 groups.", "Through its 6 O, Fe1 shares edges with 2 Fe and 1 Te, and corners with 5 Te. Through its 6 O, Fe2 shares edges with 3 Fe, and corners with 6 Te. Through its 0 to 3 Br and 2 to 4 O, each Te shares an edge with 0 to 1 Fe, and corners with 1 to 5 Fe and 1 to 4 Te (Te–O/Br–Te 103 to 150°).", "The formation energy is relative to Fe's fitted energy, trigonal Te, solid Br₂ and O₂'s fitted energy.", "The relaxed crystal is itself among the listed phases, one from the Materials Project, and the Materials Project or the COD lists a sample in its space group.", "Occupations of the d shells' natural orbitals, out of 1 for each spin, with U = 2.5 eV on Fe: Fe1, majority 1.00 × 2, 0.99 × 3 and minority 0.25, 0.24, 0.10 × 2, 0.08; Fe2, majority 1.00 × 2, 0.99 × 3 and minority 0.25, 0.22, 0.12, 0.09, 0.08."]}, "run_times": {"relaxation_and_ground_state": ["The learned potential PET-OMat, first guess at the structure, which DFT may not use (72 atoms): 17 s on 4 vCPUs (AMD EPYC).", "Our DFT code, r²SCAN+U+rVV10 single point, 59 runs: from 17 s (72 atoms, 9 k-points, spin-polarised, light settings) to 4.4 min (144 atoms, 4 k-points, spin-polarised, light settings) on 16 vCPUs, summing to 57 min.", "Our DFT code, r²SCAN+U+rVV10 relaxation, 7 runs (spin-polarised): from 1.8 min (72 atoms, 36 k-points, 2 steps) to 18 min (144 atoms, 6 k-points, 9 steps) on 16 vCPUs, summing to 46 min.", "Our DFT code, r²SCAN+U+rVV10 single point with band energies, 3 runs (144 atoms, 24 k-points, spin-polarised): from 5.8 min (bands at 8 k-points) to 23 min (bands at 22 k-points) on 16 vCPUs, summing to 41 min.", "Our DFT code, r²SCAN+U+rVV10 single point with band energies (144 atoms, 4 k-points, bands at 9 k-points, spin-polarised): 3.9 min on 16 vCPUs (Intel Xeon).", "Our DFT code, r²SCAN+U+rVV10+SOC single point with band energies (144 atoms, 4 k-points, bands at 9 k-points): 23 min on 16 vCPUs (Intel Xeon).", "Together these used 45 vCPU-hours."]}}